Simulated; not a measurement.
{"series": "HCOOH* + F* → HCOO* + HF* on Ru(0001)", "what_changes": "the layer that covers the face", "about": "These values are gathered from the members' own records, and the series may have further members that aren't given here. A pair of members is compared in the methods that have both. The methods disagree on it if two put it in opposite orders, each by more than any stated margin, and it's otherwise too close to tell if one is within that margin. Signs are counted likewise. A percentage is null where the mean size is within the margin. Agreement between methods doesn't show that they're right.", "quantities": [{"quantity": "the top above the reactants, in eV", "methods_and_checks": ["Plane-wave PAW DFT. rev-vdW-DF2 made the structures and vibrations, from starts that learned potentials proposed, and r²SCAN+rVV10, optB88-vdW and RPBE are single points on those structures. optB88-vdW is close kin to rev-vdW-DF2, so their agreement shows little. RPBE has no dispersion, so it binds large fragments too weakly, to the slab and to each other. A star marks what is adsorbed. Energies are electronic, with no zero-point energy unless they say so. PET-MAD ran with D3 dispersion. A covered cell keeps its whole layer, and no barrier to getting through that is counted. Against 15 barriers of small molecules on Ru, Rh, Ir and NiAl, derived from measurements (three are those of functionals that match molecular beams, one of them RPBE), the mean absolute error was 0.41 eV (46% of the mean size) in rev-vdW-DF2, 0.50 (55%) in r²SCAN+rVV10, 0.35 (39%) in optB88-vdW and 0.16 (18%) in RPBE. On average rev-vdW-DF2 put the 7 from the gas 0.56 eV (77%) too low, the 5 splittings on the surface 0.29 eV (31%) too low and the 3 recombinations 0.28 eV (22%) too high. In rev-vdW-DF2, 29 differences between them of over 0.2 eV (0.87 on average) were 58% off, and 86% had the right sign. So rev-vdW-DF2 missed our pass mark (0.2 eV and 25%, with differences under 50% off and 85% right in sign). RPBE met it. Trends between faces are barely tested. No measured case had a halogen, a precursor or a large ligand, or was on Mo or a silicide. That check is of clean faces. Among spectators only two values were checked, water's binding among O on Ru and CO's barrier to burning among O on Rh (with 0.44 of a layer, against the measured 0.5), and the mean absolute error was 0.18 eV (20% of the mean size) in rev-vdW-DF2, 0.33 (37%) in r²SCAN+rVV10, 0.18 (21%) in optB88-vdW and 0.27 (30%) in RPBE. These are too few for a pass."], "members": [{"member": "none", "rev-vdW-DF2": -0.11, "r²SCAN+rVV10": -0.14, "optB88-vdW": -0.13, "RPBE": -0.06}, {"member": "F*, 12 in the cell, or 11.8 a nm²", "note": "On the lowest proposed path DFT couldn't converge this step's saddle, so the barrier is only an estimate, which may be too high or too low. Its own record lists doubts.", "rev-vdW-DF2": 1.11, "r²SCAN+rVV10": 0.78, "optB88-vdW": 1.1, "RPBE": 1.41}], "agreement": {"margin": 0.05, "all methods but RPBE": {"on_each_member's_sign": {"agree": 2, "disagree": 0}, "on_each_pair's_order": {"agree": 1, "disagree": 0}}, "all methods": {"on_each_member's_sign": {"agree": 2, "disagree": 0}, "on_each_pair's_order": {"agree": 1, "disagree": 0}}, "r²SCAN+rVV10 against rev-vdW-DF2": {"on_each_member's_sign": {"agree": 2, "disagree": 0}, "on_each_pair's_order": {"agree": 1, "disagree": 0}, "mean_difference": -0.18, "mean_absolute_difference_as_percent_of_the_mean_size": 29.5, "mean_absolute_difference_in_changes_between_members_as_percent_of_their_mean_size": 24.6}, "optB88-vdW against rev-vdW-DF2": {"on_each_member's_sign": {"agree": 2, "disagree": 0}, "on_each_pair's_order": {"agree": 1, "disagree": 0}, "mean_difference": -0.015, "mean_absolute_difference_as_percent_of_the_mean_size": 2.5, "mean_absolute_difference_in_changes_between_members_as_percent_of_their_mean_size": 0.8}, "RPBE against rev-vdW-DF2": {"on_each_member's_sign": {"agree": 2, "disagree": 0}, "on_each_pair's_order": {"agree": 1, "disagree": 0}, "mean_difference": 0.175, "mean_absolute_difference_as_percent_of_the_mean_size": 28.7, "mean_absolute_difference_in_changes_between_members_as_percent_of_their_mean_size": 20.5}}}]}